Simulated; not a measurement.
{"formula": "KTlCaCl6", "space_group": "P-31c", "property": "electric field gradients and quadrupole couplings", "method": {"name": "r²SCAN+rVV10", "program": "dft", "known_error": "In our tests on 74 crystals, 83 quadrupole couplings of various elements lay typically 10% from the measured ones, and within 25% four times in five, though small ones can be far off."}, "notes": ["The gradients are for atoms at rest. Vzz is the tensor's principal value of largest size. A coupling is the size of eQVzz/h, for the isotope's tabulated quadrupole moment Q (Stone, IAEA, INDC(NDS)-0833, 2021).", "Spin–orbit coupling is left out, which can move the gradients at and beside Tl. In our tests it moved some heavy elements' by next to nothing, and Bi's in Bi₂Se₃ by over half.", "We haven't compared a gradient at Tl with measurement, so the known error doesn't cover it.", "The remaining notes are on the crystal's structure and ground state.", "The gap of a halide in r²SCAN+rVV10 is typically 25 to 35% too narrow, by our tests."], "values": {"sites": {"K": {"Vzz_1e21_V_per_m2": -0.076, "asymmetry": 0.0, "isotope": "39K", "quadrupole_coupling_size_MHz": 0.111, "highest_NQR_line_MHz": 0.056}, "Tl": {"Vzz_1e21_V_per_m2": -0.19, "asymmetry": 0.0}, "Ca": {"Vzz_1e21_V_per_m2": 0.54, "asymmetry": 0.0, "isotope": "43Ca", "quadrupole_coupling_size_MHz": 0.535, "highest_NQR_line_MHz": 0.115}, "Cl": {"Vzz_1e21_V_per_m2": 12.3, "asymmetry": 0.38, "Vzz_axis": "towards a neighbouring Tl", "isotope": "35Cl", "quadrupole_coupling_size_MHz": 24.3, "highest_NQR_line_MHz": 12.4}}}, "structure": {"cell": {"a": 6.934, "c": 13.007}, "sites": [["K", "2b", 0, 0, 0], ["Tl", "2c", "1/3", "2/3", 0.25], ["Ca", "2d", "2/3", "1/3", 0.25], ["Cl", "12i", 0.0137, 0.3751, 0.134]], "relaxed_in": "r²SCAN+rVV10", "starting_structure": "a calculated one from the Alexandria database"}, "ground_state": {"method": "r²SCAN+rVV10", "program": "dft", "energy_above_hull_meV_per_atom": 14, "magnetic_order": "none"}, "notes_on_the_results": {"notes": ["By Löwdin's projections, Cl's p orbital along the axis of Vzz holds 1.69 electrons, and the two across it 1.90 each on average. These counts move charge from anions to cations, so they compare only between sites with like neighbours, and to about 0.03 electron. In our tests such counts followed large changes of a gradient, but not always those of about 10%."]}, "run_times": {"this_property": ["r²SCAN+rVV10 single point with electric field gradients (18 atoms, 75 k-points): 28 s on 4 vCPUs (Intel Xeon).", "r²SCAN+rVV10 single point (18 atoms, 75 k-points): 42 s on 4 vCPUs (Intel Xeon).", "Together these used 4.7 vCPU-minutes."]}}